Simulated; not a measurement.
{"formula": "Ba2GaHP4O14", "space_group": "P-1", "property": "infrared spectrum", "method": {"name": "r²SCAN, from the harmonic vibrations at Γ and the Born charges", "program": "dft", "known_error": "In our tests of r²SCAN on 200 measured infrared and Raman lines of 41 crystals, half of the frequencies were within 1.6% and nine in ten within 7%, soft ones worst, but no intensity was compared with a measurement."}, "notes": ["By symmetry, the optical modes are 30Ag, seen in Raman spectra alone; and 33Au, seen in infrared spectra alone.", "Only a few kinds of bond are examined in naming a mode's motion, so it may also stretch others.", "The lines are at their harmonic, transverse frequencies, and a negative one is imaginary. Stability away from Γ wasn't calculated. Intensities are areas, averaged over directions and for a mole of the formula as it's written. A relative one has the largest as 100, and is null where symmetry forbids the line. Only the main shares of the kinetic energy are given.", "The remaining notes are on the crystal's structure and ground state.", "The gap in r²SCAN is typically 20 to 30% too narrow, by our tests."], "caution": "Some of these results are doubtful; see the notes after them.", "values": {"infrared_active_lines": 33, "strongest_line_cm-1": null, "as_calculated_for_the_unstable_structure": {"strongest_line_cm-1": null, "its_intensity_km_per_mol": null, "total_intensity_km_per_mol": 22522, "highest_polar_longitudinal_frequency_cm-1": 1456, "lines": [{"frequency_cm-1": -597, "symmetry": "Au", "relative_intensity": 100, "raman_active": false, "kinetic_energy": "H 68%, P 18%", "motion": "stretches O–H antisymmetrically"}, {"frequency_cm-1": 70, "symmetry": "Ag", "relative_intensity": null, "raman_active": true, "kinetic_energy": "Ba 95%"}, {"frequency_cm-1": 80, "symmetry": "Au", "relative_intensity": 1, "raman_active": false, "kinetic_energy": "Ba 55%, O 28%"}, {"frequency_cm-1": 81, "symmetry": "Ag", "relative_intensity": null, "raman_active": true, "kinetic_energy": "Ba 88%"}, {"frequency_cm-1": 97, "symmetry": "Au", "relative_intensity": 0, "raman_active": false, "kinetic_energy": "O 79%", "motion": "bends HP₄O₁₄ groups"}, {"frequency_cm-1": 102, "symmetry": "Ag", "relative_intensity": null, "raman_active": true, "kinetic_energy": "Ba 76%"}, {"frequency_cm-1": 111, "symmetry": "Au", "relative_intensity": 2, "raman_active": false, "kinetic_energy": "Ba 56%, O 25%"}, {"frequency_cm-1": 118, "symmetry": "Ag", "relative_intensity": null, "raman_active": true, "kinetic_energy": "O 64%, Ba 19%, P 17%"}, {"frequency_cm-1": 131, "symmetry": "Au", "relative_intensity": 2, "raman_active": false, "kinetic_energy": "O 39%, Ba 34%, Ga 18%"}, {"frequency_cm-1": 144, "symmetry": "Ag", "relative_intensity": null, "raman_active": true, "kinetic_energy": "O 81%", "motion": "bends HP₄O₁₄ groups"}, {"frequency_cm-1": 157, "symmetry": "Au", "relative_intensity": 1, "raman_active": false, "kinetic_energy": "O 63%, Ba 18%, P 17%", "motion": "bends HP₄O₁₄ groups"}, {"frequency_cm-1": 164, "symmetry": "Au", "relative_intensity": 0, "raman_active": false, "kinetic_energy": "O 73%", "motion": "bends HP₄O₁₄ groups"}, {"frequency_cm-1": 177, "symmetry": "Ag", "relative_intensity": null, "raman_active": true, "kinetic_energy": "O 76%, P 23%", "motion": "bends HP₄O₁₄ groups"}, {"frequency_cm-1": 181, "symmetry": "Ag", "relative_intensity": null, "raman_active": true, "kinetic_energy": "O 80%, P 16%", "motion": "bends HP₄O₁₄ groups"}, {"frequency_cm-1": 205, "symmetry": "Ag", "relative_intensity": null, "raman_active": true, "kinetic_energy": "O 77%, P 20%", "motion": "turns HP₄O₁₄ groups"}, {"frequency_cm-1": 210, "symmetry": "Au", "relative_intensity": 0, "raman_active": false, "kinetic_energy": "O 58%, Ga 32%", "motion": "bends HP₄O₁₄ groups"}, {"frequency_cm-1": 216, "symmetry": "Au", "relative_intensity": 0, "raman_active": false, "kinetic_energy": "O 71%, Ga 26%", "motion": "bends HP₄O₁₄ groups"}, {"frequency_cm-1": 217, "symmetry": "Ag", "relative_intensity": null, "raman_active": true, "kinetic_energy": "O 79%, P 18%", "motion": "bends HP₄O₁₄ groups"}, {"frequency_cm-1": 238, "symmetry": "Au", "relative_intensity": 3, "raman_active": false, "kinetic_energy": "O 50%, Ga 41%"}, {"frequency_cm-1": 248, "symmetry": "Ag", "relative_intensity": null, "raman_active": true, "kinetic_energy": "O 77%, P 22%", "motion": "bends HP₄O₁₄ groups"}, {"frequency_cm-1": 266, "symmetry": "Au", "relative_intensity": 5, "raman_active": false, "kinetic_energy": "O 55%, Ga 30%"}, {"frequency_cm-1": 274, "symmetry": "Ag", "relative_intensity": null, "raman_active": true, "kinetic_energy": "O 81%, P 18%", "motion": "bends HP₄O₁₄ groups"}, {"frequency_cm-1": 292, "symmetry": "Au", "relative_intensity": 0, "raman_active": false, "kinetic_energy": "O 61%, Ga 25%", "motion": "bends HP₄O₁₄ groups"}, {"frequency_cm-1": 298, "symmetry": "Au", "relative_intensity": 3, "raman_active": false, "kinetic_energy": "O 82%", "motion": "bends HP₄O₁₄ groups"}, {"frequency_cm-1": 302, "symmetry": "Ag", "relative_intensity": null, "raman_active": true, "kinetic_energy": "O 98%", "motion": "bends HP₄O₁₄ groups"}, {"frequency_cm-1": 345, "symmetry": "Ag", "relative_intensity": null, "raman_active": true, "kinetic_energy": "O 94%", "motion": "bends HP₄O₁₄ groups"}, {"frequency_cm-1": 346, "symmetry": "Au", "relative_intensity": 1, "raman_active": false, "kinetic_energy": "O 70%", "motion": "bends HP₄O₁₄ groups"}, {"frequency_cm-1": 351, "symmetry": "Au", "relative_intensity": 0, "raman_active": false, "kinetic_energy": "O 89%", "motion": "bends HP₄O₁₄ groups"}, {"frequency_cm-1": 362, "symmetry": "Ag", "relative_intensity": null, "raman_active": true, "kinetic_energy": "O 75%, P 25%", "motion": "bends HP₄O₁₄ groups"}, {"frequency_cm-1": 382, "symmetry": "Au", "relative_intensity": 0, "raman_active": false, "kinetic_energy": "O 76%", "motion": "bends HP₄O₁₄ groups"}, {"frequency_cm-1": 409, "symmetry": "Ag", "relative_intensity": null, "raman_active": true, "kinetic_energy": "O 97%", "motion": "bends HP₄O₁₄ groups"}, {"frequency_cm-1": 413, "symmetry": "Au", "relative_intensity": 0, "raman_active": false, "kinetic_energy": "O 92%", "motion": "bends HP₄O₁₄ groups"}, {"frequency_cm-1": 453, "symmetry": "Ag", "relative_intensity": null, "raman_active": true, "kinetic_energy": "O 81%, P 19%", "motion": "bends HP₄O₁₄ groups"}, {"frequency_cm-1": 481, "symmetry": "Ag", "relative_intensity": null, "raman_active": true, "kinetic_energy": "O 81%, P 18%", "motion": "bends HP₄O₁₄ groups"}, {"frequency_cm-1": 485, "symmetry": "Au", "relative_intensity": 1, "raman_active": false, "kinetic_energy": "O 78%, P 20%", "motion": "bends HP₄O₁₄ groups"}, {"frequency_cm-1": 514, "symmetry": "Au", "relative_intensity": 2, "raman_active": false, "kinetic_energy": "O 75%, P 24%", "motion": "bends HP₄O₁₄ groups"}, {"frequency_cm-1": 528, "symmetry": "Ag", "relative_intensity": null, "raman_active": true, "kinetic_energy": "O 80%, P 20%", "motion": "bends HP₄O₁₄ groups"}, {"frequency_cm-1": 555, "symmetry": "Ag", "relative_intensity": null, "raman_active": true, "kinetic_energy": "O 88%", "motion": "bends HP₄O₁₄ groups"}, {"frequency_cm-1": 561, "symmetry": "Au", "relative_intensity": 0, "raman_active": false, "kinetic_energy": "O 89%", "motion": "bends HP₄O₁₄ groups"}, {"frequency_cm-1": 574, "symmetry": "Ag", "relative_intensity": null, "raman_active": true, "kinetic_energy": "O 67%, P 33%", "motion": "bends HP₄O₁₄ groups"}, {"frequency_cm-1": 582, "symmetry": "Au", "relative_intensity": 10, "raman_active": false, "kinetic_energy": "O 71%, P 24%", "motion": "bends HP₄O₁₄ groups"}, {"frequency_cm-1": 587, "symmetry": "Ag", "relative_intensity": null, "raman_active": true, "kinetic_energy": "O 77%, P 23%", "motion": "bends HP₄O₁₄ groups"}, {"frequency_cm-1": 593, "symmetry": "Au", "relative_intensity": 4, "raman_active": false, "kinetic_energy": "O 78%, P 19%", "motion": "bends HP₄O₁₄ groups"}, {"frequency_cm-1": 608, "symmetry": "Au", "relative_intensity": 4, "raman_active": false, "kinetic_energy": "O 73%, P 23%", "motion": "bends HP₄O₁₄ groups"}, {"frequency_cm-1": 630, "symmetry": "Ag", "relative_intensity": null, "raman_active": true, "kinetic_energy": "O 80%, P 20%"}, {"frequency_cm-1": 732, "symmetry": "Au", "relative_intensity": 8, "raman_active": false, "kinetic_energy": "P 55%, O 43%", "motion": "stretches P–O symmetrically"}, {"frequency_cm-1": 754, "symmetry": "Ag", "relative_intensity": null, "raman_active": true, "kinetic_energy": "P 50%, O 50%", "motion": "stretches P–O"}, {"frequency_cm-1": 940, "symmetry": "Ag", "relative_intensity": null, "raman_active": true, "kinetic_energy": "O 79%, P 21%", "motion": "stretches P–O"}, {"frequency_cm-1": 957, "symmetry": "Au", "relative_intensity": 17, "raman_active": false, "kinetic_energy": "O 78%, P 19%", "motion": "stretches P–O"}, {"frequency_cm-1": 997, "symmetry": "Au", "relative_intensity": 10, "raman_active": false, "kinetic_energy": "O 87%", "motion": "stretches P–O"}, {"frequency_cm-1": 1008, "symmetry": "Ag", "relative_intensity": null, "raman_active": true, "kinetic_energy": "O 96%", "motion": "stretches P–O"}, {"frequency_cm-1": 1027, "symmetry": "Au", "relative_intensity": 10, "raman_active": false, "kinetic_energy": "O 81%", "motion": "stretches P–O"}, {"frequency_cm-1": 1055, "symmetry": "Ag", "relative_intensity": null, "raman_active": true, "kinetic_energy": "O 75%, P 25%", "motion": "stretches P–O"}, {"frequency_cm-1": 1075, "symmetry": "Ag", "relative_intensity": null, "raman_active": true, "kinetic_energy": "O 66%, P 34%", "motion": "stretches P–O"}, {"frequency_cm-1": 1082, "symmetry": "Au", "relative_intensity": 6, "raman_active": false, "kinetic_energy": "H 65%, O 22%", "motion": "bends HP₄O₁₄ groups"}, {"frequency_cm-1": 1095, "symmetry": "Au", "relative_intensity": 22, "raman_active": false, "kinetic_energy": "O 53%, P 38%", "motion": "stretches P–O antisymmetrically"}, {"frequency_cm-1": 1110, "symmetry": "Ag", "relative_intensity": null, "raman_active": true, "kinetic_energy": "O 60%, P 40%", "motion": "stretches P–O antisymmetrically"}, {"frequency_cm-1": 1119, "symmetry": "Au", "relative_intensity": 7, "raman_active": false, "kinetic_energy": "O 47%, P 34%, H 19%", "motion": "stretches P–O antisymmetrically"}, {"frequency_cm-1": 1137, "symmetry": "Au", "relative_intensity": 21, "raman_active": false, "kinetic_energy": "O 58%, P 42%", "motion": "stretches P–O antisymmetrically"}, {"frequency_cm-1": 1157, "symmetry": "Ag", "relative_intensity": null, "raman_active": true, "kinetic_energy": "O 60%, P 40%", "motion": "stretches P–O"}, {"frequency_cm-1": 1180, "symmetry": "Ag", "relative_intensity": null, "raman_active": true, "kinetic_energy": "O 57%, P 43%", "motion": "stretches P–O antisymmetrically"}, {"frequency_cm-1": 1185, "symmetry": "Au", "relative_intensity": 4, "raman_active": false, "kinetic_energy": "O 43%, P 38%, H 19%", "motion": "stretches P–O"}, {"frequency_cm-1": 1442, "symmetry": "Au", "relative_intensity": 4, "raman_active": false, "kinetic_energy": "H 95%", "motion": "bends HP₄O₁₄ groups"}]}}, "structure": {"cell": {"a": 4.796, "b": 7.635, "c": 8.546, "alpha": 107.99, "beta": 97.06, "gamma": 106.26}, "sites": [["Ba", "2i", 0.1582, 0.4728, 0.7411], ["Ga", "1a", 0, 0, 0], ["H", "1b", 0, 0, 0.5], ["P", "2i", 0.3757, 0.1698, 0.375], ["P", "2i", 0.4491, 0.8165, 0.1383], ["O", "2i", 0.1546, 0.1482, 0.4888], ["O", "2i", 0.2235, 0.1316, 0.8682], ["O", "2i", 0.2552, 0.2031, 0.2158], ["O", "2i", 0.2559, 0.8387, 0.9945], ["O", "2i", 0.3317, 0.671, 0.5304], ["O", "2i", 0.3357, 0.6119, 0.1401], ["O", "2i", 0.4176, 0.9586, 0.3131]], "relaxed_in": "r²SCAN", "starting_structure": "a measured one from the Crystallography Open Database"}, "ground_state": {"method": "r²SCAN", "program": "dft", "energy_above_hull_meV_per_atom": 0, "magnetic_order": "none"}, "notes_on_the_results": {"notes": ["The mode at 597i cm⁻¹ would give the strongest line if its frequency were real. No line or strength counts as a value, since the structure is unstable.", "The Born charges, as means over directions and each element's atoms, are 2.74 for Ba, 3.38 for Ga, 1.17 for H, 3.51 for P and −1.72 for O. A line's dipole needn't follow from the mean Born charges, since their principal values run from 0.26 to 2.84 for H and from −3.19 to −0.95 for O.", "An imaginary frequency means that in r²SCAN the crystal would distort along that vibration. Moving the atoms along the vibration at 597i cm⁻¹ would lower the space group to P1.", "A proton lies in a short hydrogen bond, which harmonic vibrations describe poorly."]}, "run_times": {"this_property": ["r²SCAN DFPT Γ-point phonons, permittivity and Born charges with their ground state (22 atoms, 40 k-points, further k-points of its own for the field's response): 51 s on 16 vCPUs (AMD EPYC)."]}}